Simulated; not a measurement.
{"formula": "KSc(SeO4)2", "space_group": "C2/m", "property": "refractive index and optical absorption", "method": {"name": "r²SCAN by independent particles, moved to HSE06's gap, without excitons, local fields, phonons or spin–orbit coupling", "program": "dft", "known_error": "In our tests on 54 crystals with direct gaps over 1.2 eV, it missed the refractive index measured below the gap by 3% on average, while Abbe numbers were about a quarter too high, and absorption near the edge was often only half the measured."}, "notes": ["Coordinates of k are in the reciprocal axes of the conventional cell.", "The remaining notes are on the crystal's structure and ground state.", "The gap in r²SCAN is typically 20 to 30% too narrow, by our tests."], "caution": "The crystal's structure or ground state is in some doubt; see the notes after the results.", "values": {"refractive_index_at_long_wavelengths": 1.65, "electronic_permittivity": 2.73, "refractive_index_at_589_nm": 1.67, "refractive_index_at_589_nm_by_polarisation": {"along b": 1.66, "along a": 1.67, "along c": 1.69}, "birefringence_at_long_wavelengths": 0.026, "birefringence_at_589_nm": 0.026, "abbe_number": 50, "onset_of_direct_absorption_at_1_per_μm_eV": 6.37, "onset_above_band_gap_eV": 0.57, "onset_of_direct_absorption_at_10_per_μm_eV": 6.94, "direct_absorption_at_589_nm_per_μm": 0, "efficiency_of_an_ideal_solar_cell_0.5_μm_thick_by_direct_absorption_percent": 0.0}, "structure": {"cell": {"a": 8.646, "b": 5.564, "c": 8.006, "beta": 94.36}, "sites": [["K", "2a", 0, 0, 0], ["Sc", "2c", 0, 0, 0.5], ["Se", "4i", 0.3714, 0, 0.7123], ["O", "4i", 0.2362, 0, 0.5562], ["O", "4i", 0.308, 0, 0.8965], ["O", "8j", 0.019, 0.2598, 0.3107]], "relaxed_in": "r²SCAN", "starting_structure": "a calculated one, made by putting other elements into a structure from the Materials Project or the Crystallography Open Database and relaxing it with the learned potential PET-OMat"}, "ground_state": {"method": "r²SCAN", "program": "dft", "energy_above_hull_meV_per_atom": 0, "magnetic_order": "none"}, "notes_on_the_results": {"notes": ["Every transition is moved up by 1.44 eV, which makes the least direct gap 5.80 eV, as in HSE06. That is also its band gap, to within 0.02 eV.", "The transition across r²SCAN's least direct gap, at the zone-boundary point k = (1, 0, 0), is forbidden or nearly so: its Kane energy 2|p|²/m is under 0.01 eV. The first transition at that point whose mean Kane energy is 1 eV or more lies 1.51 eV higher.", "Direct absorption that is under 1 per μm, but can still matter in a thick piece, begins at the least direct gap of 5.80 eV.", "Some polarisation reaches 1 per μm at 6.31 eV, and at 6.64 eV all of them do, a spread of 0.32 eV. The first polarisation lies along b and the last at 27° from c, 90° apart.", "Up to 13 eV, the mean ε₂, smoothed by 0.1 eV, has 6 peaks, of which the lowest in energy and the most prominent are 3.0 at 7.5 eV, 3.0 at 9.1 eV, 3.1 at 10.8 eV and 2.6 at 11.8 eV.", "The onsets share the error of HSE06's gap. In our tests on crystals other than halides to which it gave 4 to 6 eV, HSE06 missed 14 measured band gaps by 0.4 eV on average, nearly always too narrow, and 28 edges of absorption by as much, either way.", "The remaining notes are on the crystal's structure and ground state.", "Learned potentials relaxed some other structures of this formula and put them higher, and DFT didn't calculate them, so one may still be lower."]}, "run_times": {"this_property": ["HSE06 single point with band energies (12 atoms, 30 k-points, bands at 7 k-points): 24 s on 16 vCPUs (AMD EPYC).", "r²SCAN single point with independent-particle optics (12 atoms, 96 k-points, 48-point k-mesh for the optics, 95 bands, k·p interpolation between the k-points): 37 s on 4 vCPUs (Intel Xeon).", "r²SCAN single point with independent-particle optics (12 atoms, 96 k-points, 1 k-point for the optics, 28 empty bands): 13 s on 4 vCPUs (AMD EPYC).", "Together these used 9.7 vCPU-minutes."]}}